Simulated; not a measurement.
{"formula": "Pb2AcPaS6", "space_group": "R3", "property": "orbital make-up of the electronic states", "method": {"name": "r²SCAN+rVV10, with Löwdin's projections of the states", "program": "our DFT code", "known_error": "In our tests on 61 crystals, our DFT code and VASP agreed within 0.05 eV on a centre and 1 point on a share nine times in ten, but another choice of orbitals often changes a share by 10 to 60% of itself, and typically moves a centre by 0.1 eV, or by 0.3 for an early metal's d and 0.7 for a metal's p."}, "notes": ["Our DFT code projects the states on free atoms' orbitals, made orthogonal by Löwdin's method, and our own script averages over energy, so counts and shares are approximate.", "A shell's centre is the mean energy of the middle 80% of its filled states, over all its element's atoms, and its marks are the means around their 10% and 90% points. Its count includes its share of the bonds, so a formally empty shell has one too.", "Energies are from the valence-band top, and states are counted down to −12 eV, or −17 for Pb 6s, Pb 6p, Ac 6d, Pa 6d and S 3p. A shell may have gaps between its marks, so its centre is a mean and needn't be a level. Weight in a distant band can pull a mark far out, and the centre too.", "In reality the 5f states of Pa are much changed by spin–orbit coupling and by correlation, which are left out, so their figures are only a rough guide.", "The shares of the highest filled and the lowest empty state are means over any states that are degenerate with them. Those within 0.3 eV can differ, since a flatter band nearby can outweigh that state.", "The rest of the states lies in shells that aren't named, such as most elements' outer s, or in no orbital, as between the atoms. Most metals' empty p shells aren't projected on, so their neighbours' counts and shares take in part of that weight.", "The d shells of Ac and Pa are wide enough to take in part of the neighbours' states, so their weight in the filled states can be too high.", "The f shell of Ac is empty in the free atom, so its count is mixed in from other states, and its weight in the filled states depends much on the projection.", "These states are calculated without spin–orbit coupling, which would split Pb 6p.", "The remaining notes are on the crystal's structure and ground state.", "Few compounds of Pa have been made, so a missing competing phase is likelier than usual.", "Without spin–orbit coupling, the gap in r²SCAN+rVV10 of a compound of Pb, Bi or Po can be far wider than the real one, as it is in PbTe and Bi₂Te₃.", "With spin–orbit coupling a gap in r²SCAN+rVV10 is usually too narrow, so it needn't be nearer the real one than the gap without."], "structure": {"cell": {"a": 7.332, "c": 18.65}, "sites": [["Pb", "3a", 0, 0, 0], ["Pb", "3a", 0, 0, 0.4929], ["Ac", "3a", 0, 0, 0.2084], ["Pa", "3a", 0, 0, 0.6996], ["S", "9b", 0.0011, 0.382, 0.4373], ["S", "9b", 0.0555, 0.6697, 0.2746]], "relaxed_in": "r²SCAN+rVV10", "starting_structure": "a calculated one from the Alexandria database"}, "values": {"filled_shells": {"Pb 6s": {"electrons_per_atom": 1.9, "centre_eV": -6.34, "lower_mark_eV": -9.0, "upper_mark_eV": -0.6}, "Pb 6p": {"electrons_per_atom": 1.4, "centre_eV": null, "lower_mark_eV": null, "upper_mark_eV": -1.4}, "Ac 6d": {"electrons_per_atom": 1.7, "centre_eV": null, "lower_mark_eV": null, "upper_mark_eV": -1.0}, "Ac 5f": {"electrons_per_atom": 0.5, "centre_eV": -2.91, "lower_mark_eV": -10.8, "upper_mark_eV": -0.6}, "Pa 6d": {"electrons_per_atom": 2.7, "centre_eV": null, "lower_mark_eV": null, "upper_mark_eV": -1.2}, "Pa 5f": {"electrons_per_atom": 1.7, "centre_eV": -1.23, "lower_mark_eV": -3.5, "upper_mark_eV": -0.3}, "S 3p": {"electrons_per_atom": 4.6, "centre_eV": -1.79, "lower_mark_eV": -3.5, "upper_mark_eV": -0.6}}, "shares_within_0.3_eV_of_the_valence_band_top_percent": {"S 3p": 70, "Pb 6s": 12, "Pa 5f": 9, "Pa 6d": 2, "Ac 6d": 1, "Ac 5f": 1, "Pb 6p": 1, "the rest": 3}, "shares_within_0.3_eV_of_the_conduction_band_bottom_percent": {"Pa 5f": 90, "S 3p": 3, "Pb 6p": 3, "Ac 6d": 2, "Pa 6d": 1, "the rest": 1}, "shares_of_the_highest_filled_state_percent": {"S 3p": 59, "Pb 6s": 18, "Pa 5f": 15, "Pa 6d": 4, "Ac 5f": 1, "Pb 6p": 1, "the rest": 2}, "shares_of_the_lowest_empty_state_percent": {"Pa 5f": 95, "Pb 6p": 2, "S 3p": 1, "the rest": 1}}, "ground_state": {"method": "r²SCAN+rVV10", "program": "our DFT code", "energy_above_hull_meV_per_atom": 62, "magnetic_order": "none"}, "notes_on_the_results": {"notes": ["Part of Pb 6p lies far down, among the s bands, which pull its lower mark down to −11.5 eV, and can pull its centre too, which comes out at −3.56 eV, so neither is given as a value.", "Part of Ac 6d lies far down, among the s bands, which pull its lower mark down to −11.6 eV, and can pull its centre too, which comes out at −3.99 eV, so neither is given as a value.", "Part of Pa 6d lies far down, among the s bands, which pull its lower mark down to −11.7 eV, and can pull its centre too, which comes out at −4.25 eV, so neither is given as a value."]}, "run_times": {"this_property": ["Our DFT code, r²SCAN+rVV10 single point with density of states (10 atoms, 4×4×4 k-mesh, 9×9×9 k-mesh for the density of states): 37 s on 16 vCPUs (Intel Xeon)."]}}